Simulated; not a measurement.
{"formula": "Na3YSc2Se6", "space_group": "C2/m", "property": "spin–orbit splittings at the band edges", "method": {"name": "r²SCAN with spin–orbit coupling", "program": "dft", "known_error": "In our tests on 11 semiconductors with no atom heavier than tellurium, r²SCAN's split-off energies were typically 5% under the measured ones (in Carrier and Wei, arXiv:cond-mat/0403409), while its gaps are usually too narrow, and its spin splittings have had only one test against measurement (Sakano et al., arXiv:1205.3005)."}, "notes": ["The bands, and so the gap, were made self-consistent with spin–orbit coupling, with no atom moved.", "The crystal has an inversion, which with time reversal keeps every level twofold, so no band's spins are split.", "Coordinates of k are in the reciprocal axes of the conventional cell.", "The remaining notes are on the crystal's structure and ground state.", "The gap in r²SCAN is typically 20 to 30% too narrow, by our tests."], "caution": "Some of these results are doubtful; see the notes after them.", "values": {"r²SCAN_gap_without_the_coupling_eV": 1.83, "r²SCAN_gap_with_the_coupling_eV": 1.7, "valence_top_at": "Γ", "conduction_bottom_at": "zone-boundary point k = (0, 1, 0)", "valence_spin_splitting_meV": 0, "valence_spin_splitting_coefficient_α_eV_Å": 0, "conduction_spin_splitting_meV": 0, "conduction_spin_splitting_coefficient_α_eV_Å": 0}, "structure": {"cell": {"a": 6.923, "b": 11.995, "c": 7.275, "beta": 108.55}, "sites": [["Na", "2a", 0, 0, 0], ["Na", "4g", 0, 0.3356, 0], ["Y", "2d", 0, 0.5, 0.5], ["Sc", "4h", 0, 0.1671, 0.5], ["Se", "4i", 0.229, 0, 0.7234], ["Se", "8j", 0.2474, 0.3273, 0.7231]], "relaxed_in": "r²SCAN", "starting_structure": "a calculated one from the Alexandria database"}, "ground_state": {"method": "r²SCAN", "program": "dft", "energy_above_hull_meV_per_atom": 7, "magnetic_order": "none"}, "notes_on_the_results": {"notes": ["Without the coupling, the valence edge at Γ has three levels within 311 meV. With it, the second pair of levels there lies 158 meV lower than the first, and the third 578 meV lower. The closest fit to one threefold level has a split-off energy of 414 meV. That doesn't count as a value, since levels so far apart may be unrelated, and fit by chance.", "Without the coupling, the conduction edge isn't a threefold level that lies clear of the other bands, so it gets no split-off energy."]}, "run_times": {"this_property": ["r²SCAN+SOC single point with band energies (12 atoms, 36 k-points, with a search for the band edges over many further k-points): 16 s on 16 vCPUs (Intel Xeon)."]}}